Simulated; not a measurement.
{"formula": "YGaO3", "space_group": "Pnma", "property": "core-level shift in X-ray photoemission", "of": {"line": "Ga 2p", "reference": "gallium, in space group 64"}, "method": {"name": "r²SCAN without spin–orbit coupling, with a core electron taken out of one atom in a supercell of 80 atoms, and the valence electrons relaxed (ΔSCF). Our own script subtracts the reference crystal's result", "program": "VASP 6.6.1, with our DFT code and pydefect 0.10.1 for a charged supercell's images", "known_error": "In our tests on 16 lines of oxides with a gap, 11 shifts were 0.4 to 1.5 eV above the measured ones, by 1.1 on average, and the others, which were Ti's and those of the narrow-gap Bi₂O₂Se, were up to 0.8 below them."}, "notes": ["The hole leaves the supercell charged. The screening part includes a correction of +0.52 eV for its periodic images, with the electrons' permittivity of 4.1 to 4.2 that our DFT code gives in r²SCAN.", "Counted from the valence band's top, as the known error's measurements of such crystals are too, a shift tells as much of that top as of the atom's charge. Counted from the Fermi level, as most spectra are, the line would lie higher by up to that top's real distance from the conduction band. The top is r²SCAN's, whose error differs between kinds of state, so a small shift between two crystals with unlike tops may be the functional's.", "A positive shift is a higher binding energy than the reference's. The initial-state part is from the level's depth in the ground state, and the screening part is positive where the hole is screened less well than in the reference. Satellites, vibrations and surfaces are left out.", "The level's depth is from the crystal's own cell, and the screening part from two runs of the supercell with the same settings, with the hole and without. There the hole's atom is a species of its own, and the others may have softer PAW files.", "The reference was calculated at its measured structure.", "The remaining notes are on the crystal's structure and ground state.", "The gap in r²SCAN is typically 20 to 30% too narrow, by our tests."], "structure": {"cell": {"a": 5.535, "b": 7.547, "c": 5.256}, "sites": [["Y", "4c", 0.0671, 0.25, 0.4821], ["Ga", "4a", 0, 0, 0], ["O", "4c", 0.4651, 0.25, 0.6057], ["O", "8d", 0.197, 0.5543, 0.6952]], "relaxed_in": "r²SCAN", "starting_structure": "a calculated one from the Materials Cloud three-dimensional crystals database, as copied in the data set Massive Atomic Diversity"}, "values": {"binding_energy_from_the_valence_band_top_eV": 1114.93, "binding_energy_shift_eV": -1.47, "initial_state_part_eV": -3.53, "screening_part_eV": 2.06, "counted_from": "the valence band's top", "reference_counted_from": "the Fermi level"}, "ground_state": {"method": "r²SCAN", "program": "our DFT code", "energy_above_hull_meV_per_atom": 31, "magnetic_order": "none"}, "run_times": {"this_property": ["Our DFT code, r²SCAN DFPT permittivity and Born charges with their ground state (20 atoms, 54 k-points, 96-point k-mesh for the field's response in a reduced basis): 1.7 min on 16 vCPUs (AMD EPYC).", "pydefect, image-charge correction: 2 s on 4 vCPUs (AMD EPYC).", "Its runs, timed or not, include those on its reference."]}}